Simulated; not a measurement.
{"formula": "Ca3Cu6As5", "space_group": "Pmmn", "property": "Bader charges", "method": {"name": "r²SCAN, with Bader's analysis of the density", "program": "our DFT code", "known_error": "In our tests on over 100 crystals, our DFT code's and VASP's mean charges of an element differed by 0.01 e in the median, and by about 0.3 e at most, in perchlorates, where our DFT code's match a calculation with all the electrons."}, "notes": ["Sites are numbered by element in the order of the structure's list, and are given only where an element's atoms differ by 0.05 e or more.", "A Bader charge is not an oxidation state: in a salt it's usually smaller, and in an alloy it also counts how the atoms share the space.", "Our own script averages the atoms' charges, and gives any maximum of the density on a bond between two like atoms of a non-metal or metalloid to those atoms.", "Electrons between the atoms, as in an electride, count as an atom's unless the density has a maximum there."], "structure": {"origin_choice": 2, "cell": {"a": 3.97, "b": 12.086, "c": 10.2}, "sites": [["Ca", "2a", 0.25, 0.25, 0.2453], ["Ca", "4e", 0.25, 0.5882, 0.25], ["Cu", "2b", 0.25, 0.75, 0.499], ["Cu", "2b", 0.25, 0.75, 0.9929], ["Cu", "4e", 0.25, 0.0831, 0.0027], ["Cu", "4e", 0.25, 0.5699, 0.6175], ["As", "2a", 0.25, 0.25, 0.8657], ["As", "4e", 0.25, 0.1188, 0.5135], ["As", "4e", 0.25, 0.5806, 0.8537]], "relaxed_in": "r²SCAN", "starting_structure": "a calculated one from the Alexandria database"}, "values": {"mean_charges_e": {"Ca": 1.42, "Cu": 0.06, "As": -0.92}, "charges_of_unlike_sites_e": {"Cu1": 0.04, "Cu2": 0.11, "Cu3": 0.12, "Cu4": -0.01, "As1": -1.09, "As2": -0.75, "As3": -1.02}, "mean_basin_volumes_Å3": {"Ca": 13.4, "Cu": 14.2, "As": 23.9}}, "ground_state": {"method": "r²SCAN", "program": "our DFT code", "energy_above_hull_meV_per_atom": 8, "magnetic_order": "none"}, "run_times": {"this_property": ["Our DFT code, r²SCAN single point with Bader charges (28 atoms, 192 k-points): 1.7 min on 16 vCPUs (Intel Xeon)."]}}